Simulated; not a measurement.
{"formula": "La6In2CO", "space_group": "Fm-3m", "property": "surface energy and work function", "of": {"face": "(1 1 1)", "terminations": ["O, with La3In at 1.50 Å beneath it as cut", "La3In, with C at 1.49 Å beneath it as cut"]}, "method": {"name": "r²SCAN on a slab", "program": "dft", "known_error": "In our r²SCAN tests, work functions were 0.2 eV too low on average and up to 0.7 (37 faces of 16 crystals), and five elements' mean surface energies within 21% of measurement; compounds' are untested."}, "notes": ["The surface stress is rough: in our test on one face of a metal, it went from 0.8 to 1.9 N/m with the mesh and the thickness.", "The cut breaks 13.0 La–In (3.66 Å), 13.0 La–La (3.68 Å) and 6.5 La–O (2.60 Å) bonds per nm², for the two new faces together.", "The slab's two sides differ, so its energy and stress are their means, and any pair of numbers is in the order of the terminations.", "The slab is bare and stoichiometric. A learned potential (PET-OMat) chose its cut and starting positions, from which r²SCAN relaxed it, with its middle held. A reconstruction may have been missed, and no other thickness was tried."], "values": {"mean_surface_energy_J_per_m2": 0.91, "work_function_eV": [3.25, 3.03], "mean_tensile_surface_stress_averaged_over_directions_N_per_m": 0.4, "outer_atoms_move_out_from_slab_middle_A": [{"O": -0.57}, {"La": 0.01, "In": -0.18}]}, "structure": {"cell": {"a": 10.34}, "sites": [["La", "24e", 0.2487, 0, 0], ["In", "8c", 0.25, 0.25, 0.25], ["C", "4a", 0, 0, 0], ["O", "4b", 0.5, 0.5, 0.5]], "relaxed_in": "r²SCAN", "starting_structure": "a calculated one from the Alexandria database", "slab": {"atoms": 30, "thickness_A": 17.9, "surface_cell": {"a": 7.31, "b": 7.31, "gamma": 120.0}}}, "ground_state": {"method": "r²SCAN", "program": "dft", "energy_above_hull_meV_per_atom": 0, "magnetic_order": "none"}, "notes_on_the_results": {"notes": ["Another cut of this face gives 0.88 J/m²."]}, "run_times": {"this_property": ["The learned potential PET-OMat, first guess at the structure, which DFT may not use (10 atoms): 8 s on 4 vCPUs (Intel Xeon).", "The learned potential PET-OMat, screening and relaxations of candidate slabs, 3 runs (at most 112 atoms): from 49 s (1 face) to 2.9 min (8 faces) on 16 vCPUs (AMD EPYC), summing to 4.6 min.", "r²SCAN relaxation in a fixed cell, 4 runs (cell with vacuum, 5 steps): from 39 s (30 atoms, 25 k-points) to 1.9 min (60 atoms, 15 k-points) on 16 vCPUs (Intel Xeon), summing to 5.5 min.", "r²SCAN single point, 5 runs: from 55 s (30 atoms, 64 k-points, cell with vacuum) to 3.9 min (60 atoms, 40 k-points, cell with vacuum) on 16 vCPUs (Intel Xeon), summing to 9.7 min.", "r²SCAN single point, 3 runs (10 atoms): from 99 s (704 k-points) to 2.2 min (864 k-points) on 4 vCPUs (Intel Xeon), summing to 5.8 min.", "Together these used 5.7 vCPU-hours.", "These runs were for 4 cuts of its faces together."]}}